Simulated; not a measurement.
{"title": "Dissociative adsorption, on bare Nb(110): MoCl₅ dissociates at its bond to Cl", "sort": "dissociative adsorption", "process": "Steps of this sort occur in chemical vapour and atomic layer deposition. These molecules and this surface are one of many combinations that were calculated for comparison, and need not be a working process.", "equation": "MoCl₅ → MoCl₄* + Cl*", "notation": "A star marks what is bound to the surface.", "surface": "bare Nb(110)", "molecules": ["MoCl₅, molybdenum pentachloride"], "series": [{"series": "on several surfaces: MoCl₅ dissociates at its bond to Cl", "what_changes": "the surface", "here": "bare Nb(110)"}, {"series": "on bare Nb(110): MCl₅ dissociates at its bond to Cl", "what_changes": "the central atom M", "here": "Mo"}, {"series": "on bare Nb(110): a precursor of Mo dissociates at its bond to Cl", "what_changes": "the rest of the precursor", "here": "MoCl₅"}], "method": {"slab": "The slab was cut from the bulk crystal, with 4 atomic layers. The lowest 2 are held at the bulk's places. The cell has r²SCAN+rVV10's own lattice constants. For this record DFT relaxed all but the 32 held atoms of the slab's 64 (Nb₆₄), in a periodic cell of 11.41 by 11.41 Å at 109° (1.23 nm²) that is 27.5 Å high.", "dft": "Plane-wave PAW DFT in our DFT code, with a cutoff of 510 eV (around which the plane waves fade out), a 3×3 mesh of k-points centred on Γ, Gaussian smearing of 0.2 eV and a dipole correction. Each gas is one molecule in a box, at the same cutoff. Structures were converged on r²SCAN+rVV10's own forces, to 0.03 eV/Å unless a doubt says otherwise, by our optimiser, in which a learned potential only chooses the next point. Each energy is then a single point with a search for lower electronic states, magnetic ones included. The values in rev-vdW-DF2 and RPBE are such single points on r²SCAN+rVV10's structures, and not those methods' own minima or saddles. RPBE has no dispersion term, so can put a state that dispersion binds, as it does a large adsorbed molecule, far too high.", "search": "Paths were searched with the potential PET-MAD (PET-MAD-S 1.6, learned from r²SCAN without spin), with D3(BJ) added. From 8 choices of reacting atoms it relaxed 223 poses with the bonds half made, tried to climb from 32 of them to saddles, and drove the bonds from 20 other starts, and found 20 paths, repeats included. The choices were of these sorts: over one Nb atom; with the molecule's Mo brought to a Nb atom bonded to ten Nb, and its Cl to a Nb atom bonded to ten Nb; with only the ligand brought to a Nb atom bonded to ten Nb. A second learned potential made 142 further searches for saddles and relaxed 200 poses of the adsorbed gas. One of the lowest paths was then tried in DFT. A lower path, or another reaction altogether, may exist. Any barrier between the gas and the path's start wasn't searched for in DFT.", "zero_point_terms": "They are harmonic, from the vibrations of 8 atoms at and around the reacting bonds, with all the others held. Each is for r²SCAN+rVV10's own states, and needn't suit a method whose value is between others.", "warnings": "The optimiser's points go through the program's interface for dynamics, which can warn of a trajectory's energy whenever the search jumps to an unrelated structure. A real change of electronic state at a given structure shows against its single point, and is then listed as a doubt."}, "known_errors": ["This sort of step missed our check against measurements. Against 10 barriers from the gas to the dissociation of H₂, CH₄ and NH₃ on elemental metals, derived from experiments, r²SCAN+rVV10 was off by 0.34 eV on average (55% of their mean size), and too low in 9. Of 24 differences over 0.3 eV between those cases, r²SCAN+rVV10 had the right sign in 24, and was off by 0.26 eV (35%) on average. Most of the references are for a rigid face, where ours relaxes. That of H₂ on Ru is on the way in from the gas, where ours is a later saddle. No precursor was checked.", "In 97 random steps of this kind, searched with one potential, a second search with twice the tries found a path more than 0.1 eV lower, or one with no barrier, in 16, where barriers averaged 0.9 eV. Three slower ones hadn't ended, and neither search can find a mechanism that wasn't among its routes.", "On our structures, mostly of non-metals, VASP's single points repeated 133 of r²SCAN+rVV10's barriers to 0.008 eV on average (1% of their mean size), and 159 reaction energies to 0.012 eV (1%). A finer k-mesh moved such values by under 0.01 eV on average (under 1%), and by 0.17 eV at most.", "Energies are electronic ones, extrapolated to no smearing, with no zero-point, thermal or entropy terms and no spin–orbit coupling. They hold for this slab and coverage, and the slab's size wasn't varied for this case."], "doubts": ["Some of these results are doubtful; see the notes after them."], "reacting_bonds": {"site_and_mechanism": "with the molecule's Mo brought to a Nb atom bonded to ten Nb, and its Cl to a Nb atom bonded to ten Nb", "bonds_to_break": ["Mo65–Cl66"], "pairs_that_the_search_drew_together": ["Mo65–Nb52", "Cl66–Nb49"]}, "outcome": "No barrier was found along this path. DFT followed it downhill to the reacted state. It starts 0.73 eV below the reactants apart, with the gas's nearest atom 3.9 Å from one of the surface's. The gas can also stay whole, as the adsorbed complex, and the barrier from that is unknown.", "values": [{"quantity": "barrier from the path's start to its end", "definition": "No saddle was found, in r²SCAN+rVV10. The other methods didn't test that.", "eV": {"r²SCAN+rVV10": 0.0}}, {"quantity": "adsorption energy", "definition": "The energy of the adsorbed complex less that of the reactants apart. It's negative where the gas binds, before it reacts. Only places near the reacting sites were searched.", "eV": {"r²SCAN+rVV10": -8.9, "rev-vdW-DF2": -7.99, "RPBE": -5.81}, "agreement": "The slab's 2 methods with dispersion agree on the sign, and span 0.91 eV, or 10% of r²SCAN+rVV10's value. RPBE, without dispersion, has the same sign as r²SCAN+rVV10.", "zero_point_term_to_add_eV": {"r²SCAN+rVV10": 0.03}}, {"quantity": "reaction energy, with further reactions", "definition": "The energy of the path's end less that of the reactants apart. It's negative where the step releases energy. The product is the minimum in which this path ends, and may not be the lowest. It isn't that of the equation as written, since other bonds have changed too (in the path's end, Nb49–Cl67, Nb50–Cl68, Nb51–Mo65, Nb51–Cl68, Nb51–Cl69, Nb52–Cl67, Nb53–Cl67, Nb55–Cl69 and 8 more formed, and Mo65–Cl67, Mo65–Cl68, Mo65–Cl69 and Mo65–Cl70 parted).", "eV": {"r²SCAN+rVV10": -10.3, "rev-vdW-DF2": -9.31, "RPBE": -6.95}, "agreement": "The slab's 2 methods with dispersion agree on the sign, and span 0.99 eV, or 10% of r²SCAN+rVV10's value. RPBE, without dispersion, has the same sign as r²SCAN+rVV10.", "zero_point_term_to_add_eV": {"r²SCAN+rVV10": 0.02}}, {"quantity": "reaction energy to the lowest product found", "definition": "The same equation's energy, to the lowest product of a separate search over sites and conformers, which a learned potential proposed and DFT relaxed. No path to that product was calculated. This case's series take this value. Its route or site, before it relaxed: over one Nb atom. In it Mo65 is bonded to Cl69, Cl68, Cl70, Cl67, Nb56, Nb51, Nb52 and Nb55; Cl66 is bonded to Nb64, Nb49 and Nb61.", "eV": {"r²SCAN+rVV10": -10.1, "rev-vdW-DF2": -9.06, "RPBE": -6.69}, "agreement": "The slab's 2 methods with dispersion agree on the sign, and span 1.04 eV, or 10% of r²SCAN+rVV10's value. RPBE, without dispersion, has the same sign as r²SCAN+rVV10."}], "states": {"about": "All of these are r²SCAN+rVV10's, unless a key names another method. An atom's number is its place in the cell, and a bonded neighbour is any atom within about 1.3 times the sum of the covalent radii, which at a saddle can be a mere contact. Energies count from the surface before the step, with any arriving gas far away. Atoms' moments are Hirshfeld's. Where a molecule has no bound empty level, its LUMO is a state of its box. A d band's centre is taken from 10 eV below the Fermi level to 5 eV above. The dipole is the whole cell's, and is positive where its positive end is on top.", "in_order": [{"state": "the surface before the step", "is": "a minimum", "bonded_neighbours_Å": {"Nb49": "10 Nb at 2.77 to 3.29", "Nb52": "10 Nb at 2.78 to 3.29"}, "bader_charges_e": {"Nb49": -0.11, "Nb52": -0.11}, "work_function_eV": 4.67, "d_band_centres_from_the_fermi_level_eV": {"Nb49": 0.74, "Nb52": 0.74}, "dipole_e_Å": 0.04}, {"state": "the arriving gas", "is": "a molecule of MoCl₅", "lengths_Å": {"Mo65–Cl66": 2.24}, "bonded_neighbours_Å": {"Mo65": "Cl70 2.22, Cl69 2.23, Cl66 2.24, Cl68 2.31, Cl67 2.31", "Cl66": "Mo65 2.24"}, "bader_charges_e": {"Mo65": 2.08, "Cl66": -0.39}, "moments_muB": {"molecule": 1.0, "Mo65": 0.79}, "homo_lumo_gap_eV": {"r²SCAN+rVV10": 0.49}}, {"state": "the adsorbed complex", "is": "a minimum off the path, the lowest that was found with the gas whole, which may lie at another site", "energy_eV": -8.9, "lengths_Å": {"Mo65–Cl66": 2.37, "Mo65–Nb52": 2.61, "Mo65–Nb63": 2.61}, "bonded_neighbours_Å": {"Nb52": "Mo65 2.61, Cl67 2.73, Cl70 2.73, 10 Nb at 2.76 to 3.47", "Nb63": "Mo65 2.61, Cl69 2.73, Cl68 2.73, 10 Nb at 2.76 to 3.47", "Mo65": "Cl66 2.37, Cl69 2.56, Cl67 2.56, Cl70 2.56, Cl68 2.56, Nb52 2.61, Nb63 2.61, Nb51 2.99, Nb64 2.99", "Cl66": "Mo65 2.37"}, "bader_charges_e": {"Nb52": 0.34, "Nb63": 0.34, "Mo65": 0.74, "Cl66": -0.61, "sum over the atoms from the gas": -2.63}, "work_function_eV": 5.14, "dipole_e_Å": -0.29, "other_bonds_since_the_reactants": "Nb49–Cl67, Nb51–Mo65, Nb51–Cl68, Nb51–Cl70, Nb52–Cl67, Nb52–Cl70, Nb56–Cl70, Nb59–Cl69 and 7 more formed"}, {"state": "the path's start", "is": "no minimum, but the point from which DFT's free relaxation began, as the potential's search placed it", "energy_eV": -0.73, "lengths_Å": {"Mo65–Cl66": 2.28, "Mo65–Nb52": 5.46, "Cl66–Nb49": 4.26}}, {"state": "the path's end", "is": "a minimum", "energy_eV": -10.3, "lengths_Å": {"Mo65–Cl66": 3.9, "Mo65–Nb52": 2.48, "Cl66–Nb49": 2.58}, "bonded_neighbours_Å": {"Nb49": "Cl66 2.58, Cl67 2.97, 10 Nb at 2.62 to 3.36", "Nb52": "Mo65 2.48, Cl67 2.56, 10 Nb at 2.76 to 3.40", "Mo65": "Nb63 2.43, Nb52 2.48, Nb51 2.58, Nb64 3.04, Cl70 2.69", "Cl66": "Nb61 2.54, Nb49 2.58, Nb64 2.65"}, "bader_charges_e": {"Nb49": 0.24, "Nb52": 0.35, "Mo65": -0.12, "Cl66": -0.72, "sum over the atoms from the gas": -3.75}, "work_function_eV": 4.14, "dipole_e_Å": 0.39, "other_bonds_since_the_reactants": "Nb49–Cl67, Nb50–Cl68, Nb51–Mo65, Nb51–Cl68, Nb51–Cl69, Nb52–Cl67, Nb53–Cl67, Nb55–Cl69 and 10 more formed, and Mo65–Cl67, Mo65–Cl68, Mo65–Cl69 and Mo65–Cl70 parted"}]}, "structures": {"about": "Positions in Å of the reacting groups and the atoms that hold them, with the vacuum along +z. The slab is periodic in its plane, so two bonded atoms may be printed a cell apart. The minima and saddles are r²SCAN+rVV10's.", "the path's start": "Nb49 3.80 5.39 12.91; Nb50 6.66 -2.69 12.90; Nb51 5.71 0.00 12.92; Nb52 4.75 2.70 12.95; Nb53 6.66 5.38 12.89; Nb55 8.56 0.00 12.91; Nb56 7.61 2.69 12.90; Nb59 0.00 0.00 12.90; Nb61 0.95 5.38 12.90; Nb62 3.81 -2.69 12.90; Nb63 2.86 0.00 12.91; Nb64 1.90 2.70 12.92; Mo65 5.27 2.32 18.37; Cl66 4.31 3.59 16.74; Cl67 6.65 4.12 18.93; Cl68 3.86 0.55 17.75; Cl69 7.06 1.10 17.76; Cl70 4.47 2.24 20.45", "the path's end": "Nb49 3.80 5.45 13.04; Nb50 6.83 -2.80 12.91; Nb51 5.67 -0.01 13.12; Nb52 4.73 2.70 12.87; Nb53 6.74 5.45 12.94; Nb55 8.74 -0.09 12.94; Nb56 7.67 2.69 13.03; Nb59 -0.04 -0.03 12.94; Nb61 0.82 5.46 12.93; Nb62 3.79 -2.73 12.98; Nb63 2.81 -0.04 12.84; Nb64 1.89 2.75 13.06; Mo65 3.94 1.16 14.64; Cl66 2.20 4.64 14.89; Cl67 5.75 4.06 14.79; Cl68 5.37 -2.02 14.87; Cl69 7.45 0.91 14.90; Cl70 1.27 1.00 14.90"}, "notes_on_the_results": {"doubts": ["By the path's end, Nb49–Cl67, Nb50–Cl68, Nb51–Mo65, Nb51–Cl68, Nb51–Cl69, Nb52–Cl67, Nb53–Cl67, Nb55–Cl69 and 8 more formed, and Mo65–Cl67, Mo65–Cl68, Mo65–Cl69 and Mo65–Cl70 parted too. The equation doesn't show that, and the energies include it."]}, "run_times": ["search for the step's paths with the learned potential PET-MAD and D3(BJ) (70 atoms): 1,087 s on 16 vCPUs (AMD EPYC).", "first guesses at the step's saddles with the learned potential PET-MAD and D3(BJ) (70 atoms): 191 s on 16 vCPUs (AMD EPYC).", "searches for saddles and their ends with a learned potential, and not DFT, 3 runs (70 atoms): 15 to 30 s each on one shared H100.", "turning groups about their bonds, with no energies: 2 s on 4 vCPUs (Intel Xeon).", "relaxations with a learned potential, and not DFT, 2 runs (70 atoms): 42 to 45 s each on one shared H100.", "checks of the proposed structures with the learned potential PET-MAD and D3(BJ), 2 runs (70 atoms): 18 to 71 s each on 8 vCPUs (AMD EPYC).", "r²SCAN+rVV10 relaxation in our DFT code, with the learned potential PET-MAD choosing the steps (64 atoms): 288 s on 16 vCPUs (Intel Xeon).", "r²SCAN+rVV10 single point in our DFT code, with a search for lower electronic states (64 atoms): 1,376 s on 16 vCPUs (AMD EPYC 9755).", "r²SCAN+rVV10 relaxation of a molecule in our DFT code, with the learned potential PET-MAD choosing the steps (6 atoms): 71 s on 8 vCPUs (AMD EPYC).", "r²SCAN+rVV10 single point of a molecule in our DFT code, with a search for lower electronic states (6 atoms): 48 s on 8 vCPUs (AMD EPYC).", "r²SCAN+rVV10 search for saddles and their ends in our DFT code, with the learned potential PET-MAD choosing the steps (70 atoms): 3,001 s on 32 vCPUs (AMD EPYC).", "r²SCAN+rVV10 single point in our DFT code, with a search for lower electronic states, 8 runs (70 atoms): 295 to 995 s each on 32 vCPUs (AMD EPYC 9755, Intel Xeon).", "r²SCAN+rVV10 relaxation in our DFT code, with the learned potential PET-MAD choosing the steps, 6 runs (70 atoms): 677 to 1,705 s each on 32 vCPUs (AMD EPYC 9755, Intel Xeon).", "search for the lowest product with the learned potential PET-MAD and D3(BJ) (70 atoms): 259 s on 16 vCPUs (AMD EPYC).", "rev-vdW-DF2 single point in our DFT code, with a search for lower electronic states, 2 runs (64 to 70 atoms): 366 to 436 s each on 16 vCPUs (AMD EPYC, Intel Xeon).", "RPBE single point in our DFT code, with a search for lower electronic states, 2 runs (64 to 70 atoms): 357 to 680 s each on 16 vCPUs (AMD EPYC, Intel Xeon).", "rev-vdW-DF2 single point of a molecule in our DFT code, with a search for lower electronic states (6 atoms): 30 s on 8 vCPUs (AMD EPYC).", "RPBE single point of a molecule in our DFT code, with a search for lower electronic states (6 atoms): 20 s on 8 vCPUs (AMD EPYC).", "rev-vdW-DF2 single points on 2 structures in our DFT code, with a search for lower electronic states (70 atoms): 640 s on 16 vCPUs (AMD EPYC).", "RPBE single points on 2 structures in our DFT code, with a search for lower electronic states (70 atoms): 1,347 s on 16 vCPUs (Intel Xeon).", "r²SCAN+rVV10 force constants by finite differences in our DFT code, 3 runs (64 to 70 atoms): 483 to 2,758 s each on 16 vCPUs (Intel Xeon).", "r²SCAN+rVV10 force constants by finite differences in our DFT code (6 atoms): 450 s on 8 vCPUs (Intel Xeon)."]}